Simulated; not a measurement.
{"formula": "Ga2Se3", "space_group": "P2_1/c", "property": "electric field gradients and quadrupole couplings", "method": {"name": "r²SCAN+rVV10", "program": "dft", "known_error": "In our tests on 74 crystals, 83 quadrupole couplings of various elements lay typically 10% from the measured ones, and within 25% four times in five, though small ones can be far off."}, "notes": ["The gradients are for atoms at rest. Vzz is the tensor's principal value of largest size. A coupling is the size of eQVzz/h, for the isotope's tabulated quadrupole moment Q (Stone, IAEA, INDC(NDS)-0833, 2021). A site's number counts its element's sites in the structure's order.", "The remaining notes are on the crystal's structure and ground state.", "The gap in r²SCAN+rVV10 is typically 20 to 30% too narrow, by our tests."], "caution": "Some of these results are doubtful; see the notes after them.", "values": {"sites": {"Ga1": {"Vzz_1e21_V_per_m2": -4.51, "asymmetry": 0.81, "Vzz_axis": "towards a neighbouring Se", "isotope": "69Ga", "quadrupole_coupling_size_MHz": 18.6, "highest_NQR_line_MHz": 10.3}, "Ga2": {"Vzz_1e21_V_per_m2": -5.26, "asymmetry": 0.02, "Vzz_axis": "towards a neighbouring Se", "isotope": "69Ga", "quadrupole_coupling_size_MHz": 21.8, "highest_NQR_line_MHz": 10.9}, "Ga3": {"Vzz_1e21_V_per_m2": -5.59, "asymmetry": 0.15, "Vzz_axis": "towards a neighbouring Se", "isotope": "69Ga", "quadrupole_coupling_size_MHz": 23.1, "highest_NQR_line_MHz": 11.6}, "Ga4": {"Vzz_1e21_V_per_m2": -4.7, "asymmetry": 0.99, "isotope": "69Ga", "quadrupole_coupling_size_MHz": 19.4, "highest_NQR_line_MHz": 11.2}, "Se1": {"Vzz_1e21_V_per_m2": 7.99, "asymmetry": 0.86}, "Se2": {"Vzz_1e21_V_per_m2": -30.2, "asymmetry": 0.34}, "Se3": {"Vzz_1e21_V_per_m2": -12.9, "asymmetry": 0.14}, "Se4": {"Vzz_1e21_V_per_m2": -13.0, "asymmetry": 0.09}, "Se5": {"Vzz_1e21_V_per_m2": -31.0, "asymmetry": 0.4}, "Se6": {"Vzz_1e21_V_per_m2": 7.87, "asymmetry": 0.8}}}, "structure": {"cell": {"a": 6.647, "b": 11.974, "c": 13.144, "beta": 90.19}, "sites": [["Ga", "4e", 0.0686, 0.0648, 0.3216], ["Ga", "4e", 0.0837, 0.7501, 0.8152], ["Ga", "4e", 0.4196, 0.0946, 0.6925], ["Ga", "4e", 0.4304, 0.0929, 0.1695], ["Se", "4e", 0.072, 0.0737, 0.1317], ["Se", "4e", 0.0833, 0.737, 0.1373], ["Se", "4e", 0.0926, 0.0964, 0.6023], ["Se", "4e", 0.4123, 0.7427, 0.902], ["Se", "4e", 0.4125, 0.0785, 0.8705], ["Se", "4e", 0.4269, 0.0824, 0.3595]], "relaxed_in": "r²SCAN+rVV10", "starting_structure": "a guess, made by putting other elements into a known structure and scaling its cell"}, "ground_state": {"method": "r²SCAN+rVV10", "program": "dft", "energy_above_hull_meV_per_atom": 31, "magnetic_order": "none"}, "notes_on_the_results": {"notes": ["By Löwdin's projections, Ga2's p orbital along the axis of Vzz holds 0.60 electrons, and the two across it 0.56 each on average; Ga3's p orbital along the axis of Vzz holds 0.60 electrons, and the two across it 0.55 each on average; Ga4's p orbital along the axis of Vzz holds 0.59 electrons, and the two across it 0.56 each on average. These counts move charge from anions to cations, so they compare only between sites with like neighbours, and to about 0.03 electron. In our tests an imbalance of under 0.2 electron followed the gradient poorly.", "Where the asymmetry is near 1, Vzz's sign and axis say little.", "The remaining notes are on the crystal's structure and ground state.", "The crystal lies 31 meV per atom above another structure of this formula, a measured one (COD 2020137) in space group Cc."]}, "run_times": {"this_property": ["r²SCAN+rVV10 single point with electric field gradients (40 atoms, 54 k-points): 87 s on 16 vCPUs (Intel Xeon).", "r²SCAN+rVV10 single point (40 atoms, 54 k-points): 2.6 min on 16 vCPUs (Intel Xeon).", "Together these used 65 vCPU-minutes."]}}